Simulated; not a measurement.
{"formula": "SnF2", "space_group": "C2/c", "property": "lattice thermal conductivity", "of": {"temperature_K": 600}, "method": {"name": "the phonons' Boltzmann equation with three-phonon, four-phonon and isotope scattering, and wave-like tunnelling between branches, on forces from r²SCAN", "program": "The DFT code, phono3py 4.13 and FourPhonon 1.3, with our own scripts for the force constants", "known_error": "In our tests near 300 K, some in PBEsol, crystals that were too anharmonic for this method or had imaginary modes came out at 0.3 to 4 times the measured value."}, "notes": ["An element's sites are numbered in the order in which the structure lists them.", "Wavevectors q are in the reciprocal axes of the conventional cell.", "The values leave out spin–orbit coupling.", "The remaining notes are on the crystal's structure and ground state.", "The gap of a halide in r²SCAN is typically 25 to 35% too narrow, by our tests."], "caution": "Some of these results are doubtful; see the notes after them.", "values": {"conductivity_W_per_m_K": null}, "structure": {"cell": {"a": 13.313, "b": 4.889, "c": 13.771, "beta": 109.55}, "sites": [["Sn", "8f", 0.1178, 0.0292, 0.1859], ["Sn", "8f", 0.1273, 0.489, 0.9415], ["F", "8f", 0.0278, 0.3172, 0.5814], ["F", "8f", 0.1144, 0.2147, 0.8196], ["F", "8f", 0.1784, 0.1588, 0.0424], ["F", "8f", 0.2376, 0.2447, 0.6932]], "relaxed_in": "r²SCAN", "starting_structure": "a measured one from the Crystallography Open Database"}, "ground_state": {"method": "r²SCAN", "program": "dft", "energy_above_hull_meV_per_atom": 0, "magnetic_order": "none"}, "notes_on_the_results": {"notes": ["The conductivity isn't settled, since in displacements as large as thermal motion's at 600 K the cubic forces are 32.1% of the harmonic ones, and we trust force constants of the lattice at rest only up to 30%. The fitted force constants give no imaginary phonon.", "Its phonons' widths are on average 41.1% of their frequencies, counting none as over 100%, where we trust this perturbation theory only up to 8%. Without four-phonon scattering, whose calculated rates are unsure once they are so high, the mean width would be 23.6%. The solution itself came to 0.68 W/(m K), as a mean over directions. That and the figures below may be far off, and count as no values. In our tests, crystals that were too anharmonic mostly came out at 0.4 to 0.9 times their measured conductivities, but CuI at 4 times. The force constants were fitted to the forces in 70 randomly displaced supercells, with Born charges found by perturbation theory with r²SCAN.", "By direction, the solution came to 0.75 W/(m K) along a, 0.53 along b and 0.72 along c, and its principal values are 0.53, 0.70 and 0.80. The lowest lies along b.", "The heat capacity is 2.30 MJ/(m³ K). In displacements as large as classical thermal motion's, the cubic forces are 32% of the harmonic ones. The strongest bonds set that figure, which says little of a loosely held atom. Over all the modes, most of which carry little heat, the phonons' widths are on average 41.1% of their frequencies, and would be 23.6% without four-phonon scattering. Four-phonon collisions make 39% of the scattering of those that carry the heat.", "Half of the heat is carried by phonons below 29 cm⁻¹, and nine tenths below 313, in a spectrum that reaches 508 and whose widest gap runs from 273 to 299. Half is carried by free paths of over 1.1 nm, in modes that hold 0.68% of the heat capacity. Half is carried by phonons that are faster than 1.5 km/s, and half by those that live longer than 0.64 ps. These medians follow whichever modes still carry the heat, so more scattering can raise them.", "By frequency, in steps of 50 cm⁻¹ from zero, the shares of the heat are 66, 11, 5, 4, 3, 0, 2, 3 and 3%, with 2% above 450. By branch, counted from the lowest at each wavevector, the first 6 carry 22, 22, 13, 4, 2 and 2%, and the other 66 together 35%.", "These are the 8 modes with the largest shares of the heat on this mesh of 198 wavevectors, each with its number of equivalent wavevectors, its frequency, speed and lifetime, and their joint share: branch 2 at q = (1/3, 0, 0), ×2, 19 cm⁻¹, 2.0 km/s, 3.8 ps, 3.6%; branch 2 at q = (0, 0, 1/3), ×2, 18 cm⁻¹, 2.3 km/s, 2.6 ps, 3.4%; branch 2 at q = (0, 1/11, 0), ×2, 12 cm⁻¹, 2.0 km/s, 5.2 ps, 3.2%; branch 2 at q = (1/3, 1/11, 0), ×4, 16 cm⁻¹, 1.8 km/s, 2.4 ps, 3.0%; branch 3 at q = (0, 1/11, 0), ×2, 13 cm⁻¹, 2.0 km/s, 4.7 ps, 3.0%; branch 1 at q = (0, 0, 1/3), ×2, 17 cm⁻¹, 1.9 km/s, 3.2 ps, 2.9%; branch 1 at q = (1/3, 0, 0), ×2, 13 cm⁻¹, 2.0 km/s, 2.8 ps, 2.8%; branch 1 at q = (1/3, 1/11, 0), ×4, 14 cm⁻¹, 1.9 km/s, 1.7 ps, 2.5%. The modes nearest Γ also stand for the longer waves that the mesh misses, so their shares, and those of the lowest frequencies, depend on the mesh. The four-phonon rates are sampled at random, so the lifetime and share of a mode that is scattered mostly that way can be far off.", "It would be 9% higher without four-phonon scattering, the same with one isotope of each element, and the same by relaxation times, which treat every collision as resisting the flow. Tunnelling between modes gives 88% of it, or 0.59 W/(m K), which is left out of the shares of the heat above. Our own correction for the longest sound waves, which phono3py's mesh samples poorly, gives 2% of the conductivity. In grains of 100 nm, whose walls scatter every phonon, it is 0.68 W/(m K), or 100% as much. That includes 0.59 W/(m K) of tunnelling, which was calculated again with the walls' scattering added to the modes' widths. Of the heat in those grains, tunnelling aside, half is carried below 29 cm⁻¹ and nine tenths below 321, and the lowest three branches carry 56%. With tunnelling, the conductivity within such a grain is 0.75 W/(m K) along a, 0.53 along b and 0.72 along c. Tunnelling isn't calculated again for the mean values without four-phonon scattering and with one isotope of each element, but is held at 0.59 W/(m K).", "By the fitted force constants, the lowest optical mode at Γ is 37 cm⁻¹, with 57% of its kinetic energy on F (27% on F3 and 20% on F2) and 43% on Sn (39% on Sn2); and the lowest mode of the waves that double the cell, at the zone-boundary point q = (1, 0, 0), is 21 cm⁻¹, with 55% of its kinetic energy on F (18% on F4 and 14% on F1) and 45% on Sn (44% on Sn2). Under 40 cm⁻¹ the fit can be off by tens of cm⁻¹, and can hide a weak instability. A mode can be low because its atoms are heavy, so these shares needn't show which atom is held most loosely.", "At 600 K its phonons are strongly damped. Heat then also shifts their frequencies, which is left out, and can change the value by a third or more.", "A separate calculation of its harmonic spectrum, by frozen waves, found no imaginary mode at its own wavevectors."]}, "run_times": {"this_property": ["Drawing of randomly displaced supercells: 2 s on 4 vCPUs (AMD EPYC).", "r²SCAN single point, 72 runs: from 7 s (72 atoms, 3 k-points) to 41 s (120 atoms, 6 k-points) on 16 vCPUs, summing to 18 min.", "r²SCAN single point, 2 runs (72 atoms, 2 k-points): 14 s each on 4 vCPUs (AMD EPYC).", "r²SCAN DFPT permittivity and Born charges with their ground state (24 atoms, 25 k-points, further k-points of its own for the field's response): 33 s on 16 vCPUs (AMD EPYC).", "phono3py and FourPhonon, phonon Boltzmann transport with three-phonon scattering and randomly sampled four-phonon processes, after a fit of force constants to given forces (24 atoms, 198 three-phonon q-points): 5.8 min on 16 vCPUs (AMD EPYC).", "Together these used 6.5 vCPU-hours."]}}